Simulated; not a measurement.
{"formula": "ScMgAl", "space_group": "P6_3/mmc", "property": "electric field gradients and quadrupole couplings", "method": {"name": "r²SCAN", "program": "dft", "known_error": "In our tests on 74 crystals, 83 quadrupole couplings of various elements lay typically 10% from the measured ones, and within 25% four times in five, though small ones can be far off."}, "notes": ["The gradients are for atoms at rest. Vzz is the tensor's principal value of largest size. A coupling is the size of eQVzz/h, for the isotope's tabulated quadrupole moment Q (Stone, IAEA, INDC(NDS)-0833, 2021)."], "caution": "Some of these results are doubtful; see the notes after them.", "values": {"sites": {"Sc": {"Vzz_1e21_V_per_m2": -3.74, "asymmetry": 0.0, "isotope": "45Sc", "quadrupole_coupling_size_MHz": 19.9, "highest_NQR_line_MHz": 4.27}, "Mg": {"Vzz_1e21_V_per_m2": 1.39, "asymmetry": 0.0, "isotope": "25Mg", "quadrupole_coupling_size_MHz": 6.67, "highest_NQR_line_MHz": 2.0}, "Al": {"Vzz_1e21_V_per_m2": 1.73, "asymmetry": 0.0, "Vzz_axis": "along c", "isotope": "27Al", "quadrupole_coupling_size_MHz": 6.13, "highest_NQR_line_MHz": 1.84}}}, "structure": {"cell": {"a": 4.712, "c": 6.405}, "sites": [["Sc", "2a", 0, 0, 0], ["Mg", "2c", "1/3", "2/3", 0.25], ["Al", "2d", "1/3", "2/3", 0.75]], "relaxed_in": "r²SCAN", "starting_structure": "a calculated one from the Alexandria database"}, "ground_state": {"method": "r²SCAN", "program": "dft", "energy_above_hull_meV_per_atom": 57, "magnetic_order": "none"}, "notes_on_the_results": {"notes": ["By Löwdin's projections, Al's p orbital along the axis of Vzz holds 1.02 electrons, and the two across it 1.11 each on average. These counts move charge from anions to cations, so they compare only between sites with like neighbours, and to about 0.03 electron. In our tests an imbalance of under 0.2 electron followed the gradient poorly.", "At Sc and Mg, a coarser mesh of k-points may change the gradient by up to a quarter, or by 0.04 × 10²¹ V/m² where it is small."]}, "run_times": {"this_property": ["r²SCAN single point with electric field gradients, 2 runs (6 atoms): 11 s (1,960 k-points) and 18 s (3,757 k-points) on 4 vCPUs.", "r²SCAN single point (6 atoms, 968 k-points): 9 s on 4 vCPUs (AMD EPYC).", "Together these used 2.5 vCPU-minutes."]}}